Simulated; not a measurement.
{"formula": "Zr5Sn3C", "space_group": "P6_3/mcm", "property": "optical response and colour of a metal", "method": {"name": "r²SCAN", "program": "dft", "known_error": "In our tests on 21 metals, its reflectance near 633 nm missed the measured one by 4 percentage points in the median, but by 19 to 28 in copper, TiN and AuAl₂, and in an earlier test by 38 in VN."}, "notes": ["The spectrum is that of independent particles, without local fields or spin–orbit coupling. The free electrons' damping isn't calculated, but taken as 0.1 eV. The transitions between bands are smeared by 0.1 eV, and their lifetimes, which would smooth peaks and dips, are left out.", "A reflectance is a flat surface's at normal incidence, and the colour is that of its mirror reflection in daylight. They and ε are means over polarisations. The film is free-standing and has that mean ε, and the sunlight is AM1.5G. The sphere is far smaller than the wavelength, and a value for a range is a mean over photon energy.", "The lowest plasmon is taken as the first energy at which ε₁ rises through zero with an ε₂ under 2, or under 5 if that zero is sharp. The strongest peak of energy loss can lie far higher. Over 8 eV ε₁ often grazes zero, so the plasmon can be many eV wide, and another zero could have counted. Its energy hasn't been tested against measurement."], "structure": {"cell": {"a": 8.482, "c": 5.848}, "sites": [["Zr", "4d", "1/3", "2/3", 0], ["Zr", "6g", 0.2191, 0, 0.25], ["Sn", "6g", 0.5959, 0, 0.25], ["C", "2b", 0, 0, 0]], "relaxed_in": "r²SCAN", "starting_structure": "a measured one from the Crystallography Open Database"}, "values": {"unscreened_plasma_energy_of_free_electrons_eV": 2.65, "least_unscreened_plasma_energy_over_polarisations_eV": 2.13, "polarisation_of_plasmon_and_onset": "along c", "lowest_plasmon_eV": 16.87, "interband_onset_eV": null, "reflectance_percent": {"450 nm": 46, "550 nm": 50, "633 nm": 47, "650 nm": 47}, "permittivity_at_633_nm": {"ε1": 8.3, "ε2": 18}, "interband_ε2": {"0.5 eV": 36, "0.75 eV": 27, "1 eV": 21, "1.25 eV": 19, "1.5 eV": 20, "2 eV": 18, "3 eV": 15, "5 eV": 11}, "colour_CIELAB": {"L*": 76, "a*": -3, "b*": 3, "C*": 4}, "sunlight_absorbed_by_an_opaque_piece_percent": 50, "daylight_through_a_10_nm_film_percent": 23, "width_of_hyperbolic_range_eV": 0.0, "absorption_of_a_small_sphere_in_water_um2_per_um3": {"400 to 700 nm": 12, "700 to 1350 nm": 4.9}, "mean_interband_ε2_from_800_to_2500_nm": 24}, "ground_state": {"method": "r²SCAN", "program": "dft", "energy_above_hull_meV_per_atom": 0, "magnetic_order": "none"}, "notes_on_the_results": {"notes": ["The free electrons' plasma energy is 2.65 eV (2.1 across c and 3.5 along c). The plasmon is given for light polarised along c, where the crystal conducts best. That polarisation's ε₁ first rises through zero at 0.89 eV, but with an ε₂ of 27 that is too damped to count as a plasmon. The lowest zero that is sharp, or has little loss, is the plasmon at 16.87 eV.", "For light polarised along c, the ε₂ of the transitions between bands is already over 1 at 0.3 eV, the lowest energy that is looked at, so no onset is given. A clear window, in which it stays under 1 just above the plasmon, is looked for only where the plasmon lies under 5 eV.", "At 633 nm, depending on the polarisation, it reflects 44% across c and 53% along c, a contrast of 8 points by the unrounded values.", "The absorption of a small sphere of it in water has no strong, clear peak between 0.5 and 5 eV, but rises to 43 μm² per μm³ by 5 eV. The sphere's plasmon needs ε₁ near −3.5 and a small ε₂.", "From 2.35 eV to 2.90 eV, ε₁ is negative for one polarisation and positive for another, and that is the widest of several such stretches. But to count as hyperbolic it has to be larger in size than ε₂ in both, and no such range is 0.05 eV wide. Within that stretch it comes nearest at 2.52 eV, where ε is 5.5 + 16i across c and −3.4 + 19i along c."]}, "run_times": {"this_property": ["r²SCAN single point with independent-particle optics (18 atoms, 200 k-points, 154 empty bands): 42 min on 4 vCPUs (AMD EPYC)."]}}